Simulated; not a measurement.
{"material": "amorphous SiO₂/largely crystalline HfO₂ with an oxide layer of 75% Sr and 25% Y", "family": "dipole layers between amorphous silica and largely crystalline hafnia", "design": {"dopant": "Y", "codopant": "Sr", "share": 75}, "added_cations_1e14_per_cm2": {"Sr": 5.44, "Y": 1.81}, "method": "Learned potentials made this structure. NEP89 quenched the two films, and PET-MAD relaxed them, and then, with every mass set to 25 u, melted the middle of the stack at 5000 K, held it at 3200 K for 4.5 ps, cooled it to 1400 K in 9 ps and then to 100 K, and relaxed it. r²SCAN at 500 eV (PAW, Γ point, dipole correction) then relaxed it for up to 12 steps, towards 0.12 eV/Å. Atoms tagged 0 stayed where the potentials put them, and those tagged 2 moved as one body. The undoped stacks' and crystalline oxides' values were calculated beforehand in the DFT code, with the same PAW files. A threshold shift is the vacuum step of a blank, which is the same stack with a layer of HfO₂, less this stack's.", "check_against_measurements": "This method missed its check: for six elements, differences between mean shifts were 0.32 V off, where 0.25 was allowed and predicting no change gives 0.44. That supports a large change's direction, and not its size. The other quantities are unchecked. Measured with Sr alone, in other stacks: the most negative of five caps of unknown dose (Kirsch et al., Applied Physics Letters, 2008), whose shifts were 0.25 to 0.6 V in size (Sivasubramani et al., VLSI Symposium 2007). Measured with Y alone, in other stacks: −0.14 V for 0.1 nm of its oxide, and −0.22 V for 0.7 nm (Zheng et al., IEEE Transactions on Electron Devices, 2022).", "limits": "There is no silicon channel, gate metal or fixed charge, and the layer was put at the interface by hand. The potentials have no explicit long-range electrostatics. PET-MAD's energies favour large dipoles more than r²SCAN's do, so it probably exaggerates differences between layers. The slab's free faces can set its gap. The melt's height is fixed by an assumed volume for each oxide, which the added thickness mostly repeats.", "note": "This is one small glass. Its step scatters from glass to glass by 0.6 to 1.2 V, depending on the layer, so only the mean of many is a prediction. A state's shares are as the DFT code divides it among the atoms, and another division would give other shares.", "zero_of_the_shifts": "The blank only adds HfO₂ to HfO₂, which should shift nothing, yet its vacuum step lies 0.26 ± 0.05 V from that of the stack with no layer, for an unknown cause. So the zero of these shifts is unsure by about that much, and those from the blank were mostly more negative than the measured ones.", "threshold_shift_of_all_cells_V": {"mean": -1.021, "standard_error": 0.069, "cells": 126, "mean_from_the_stack_with_no_layer": -0.76}, "r2SCAN": {"vacuum_step_hafnia_less_silica_eV": -1.568, "slab_gap_eV": 3.749, "highest_filled_state_shares": {"O": 0.94, "Si": 0.0, "Hf": 0.05, "Sr": 0.0, "Y": 0.0}, "lowest_empty_state_shares": {"O": 0.39, "Si": 0.0, "Hf": 0.61, "Sr": 0.0, "Y": 0.0}, "threshold_shift_V": -0.107, "largest_force_left_eV_per_angstrom": 0.098, "dopants": {"Sr": {"effective_coordination_number": 5.13, "oxygen_bond_angstrom": 2.512, "share_of_its_oxygens_on_Si": 0.52, "share_of_its_oxygens_on_Hf": 0.52}, "Y": {"effective_coordination_number": 6.42, "oxygen_bond_angstrom": 2.327, "share_of_its_oxygens_on_Si": 0.36, "share_of_its_oxygens_on_Hf": 0.64}}, "Si_O_Si_bridges": 44, "oxygens_on_one_Si": 9, "O_O_bonds": 0}, "structure_from_the_learned_potentials": {"cell_angstrom": [10.5, 10.5, 29.0], "elements": "O O O Si O O O Si Si Si O O O O Si O O O O O O O O O O Si Si O O O Si Si O Si O O Si O O O Si Si Si O Si O O Si O O O O O O O O Si O Si O O Si Si O Si O Si Si O Si O O O Hf O O Hf O O Hf O O O Hf O O Hf Hf Hf O O Hf Hf O O O Hf Hf O O O O O O O Hf O Hf Hf Hf O O O O O O O Hf O O Hf O O Hf O Hf O O O Hf Hf O Hf O O O O O O O O Hf Hf O O O O O O Sr O Sr Sr Sr O Y Sr O Sr O Y", "tags": "10011101101011011000001010011010111000100000101001110010001011000011011122122111111212222111221121222212211112121222111122112111111121211222212111111111111111111", "positions_angstrom": [[9.569, 5.48, 13.318], [8.244, 7.063, 5.066], [1.873, 1.411, 6.885], [3.614, 5.46, 10.794], [1.195, 6.892, 13.864], [2.422, 6.141, 9.983], [1.326, 9.439, 7.154], [6.505, 5.378, 10.392], [9.641, 2.561, 9.511], [7.905, 9.722, 8.361], [7.348, 0.768, 12.071], [9.821, 8.393, 6.344], [7.23, 5.44, 11.866], [2.178, 0.67, 11.684], [4.308, 3.884, 6.274], [10.489, 0.608, 12.99], [5.561, 1.748, 10.306], [9.495, 9.501, 8.691], [7.973, 9.884, 5.15], [5.726, 4.216, 5.551], [7.394, 2.097, 5.418], [3.8, 10.243, 7.379], [1.468, 2.852, 12.981], [7.485, 3.846, 7.467], [7.512, 6.014, 9.275], [7.238, 3.66, 5.854], [0.405, 1.994, 6.634], [0.183, 2.16, 10.696], [6.135, 3.963, 9.764], [1.698, 5.361, 7.621], [4.72, 9.007, 13.313], [2.68, 9.256, 8.002], [3.742, 3.867, 10.554], [2.703, 9.717, 11.177], [8.246, 1.838, 9.853], [7.784, 0.582, 7.48], [1.443, 4.853, 6.09], [3.001, 4.612, 5.58], [3.118, 5.904, 12.306], [8.394, 4.509, 5.076], [8.338, 4.94, 8.325], [3.43, 1.327, 7.274], [1.965, 6.646, 8.56], [0.536, 7.417, 8.617], [8.157, 4.765, 13.108], [4.382, 4.26, 7.878], [9.324, 4.158, 9.374], [0.031, 8.687, 7.747], [7.431, 8.528, 7.322], [2.527, 9.636, 9.583], [4.203, 9.558, 11.818], [6.015, 8.084, 13.215], [0.649, 3.451, 5.997], [0.347, 5.81, 5.287], [7.148, 9.996, 9.793], [4.195, 2.248, 6.187], [9.213, 5.822, 5.602], [9.158, 5.789, 7.229], [6.981, 1.063, 10.465], [9.852, 1.128, 5.754], [7.175, 7.137, 17.799], [0.869, 1.645, 12.095], [8.248, 0.815, 5.926], [3.086, 7.684, 7.941], [8.273, 8.459, 5.907], [10.147, 2.132, 8.03], [2.337, 7.279, 12.862], [4.72, 3.146, 9.346], [3.798, 1.894, 8.747], [7.538, 1.934, 13.292], [1.908, 8.412, 11.786], [5.081, 6.168, 10.626], [9.124, 1.064, 21.658], [5.2, 9.901, 22.359], [4.688, 6.31, 19.846], [3.926, 2.758, 23.557], [5.399, 6.222, 22.047], [4.003, 9.758, 19.656], [9.469, 7.951, 21.204], [2.364, 4.32, 19.82], [8.64, 2.187, 19.082], [1.79, 8.075, 18.128], [4.043, 2.316, 15.745], [2.819, 7.784, 23.303], [7.343, 5.045, 14.484], [1.032, 4.434, 21.864], [5.293, 2.688, 22.017], [7.753, 1.022, 23.195], [0.362, 6.431, 21.847], [7.528, 9.675, 19.741], [5.217, 2.081, 19.927], [6.981, 1.057, 19.355], [2.579, 4.437, 23.166], [3.38, 9.739, 23.752], [8.946, 3.872, 21.345], [7.144, 6.991, 20.977], [10.461, 2.633, 22.124], [3.286, 1.299, 19.618], [5.999, 8.17, 22.848], [6.848, 6.009, 23.544], [3.786, 4.342, 21.521], [6.314, 4.407, 21.64], [1.858, 2.434, 20.496], [8.713, 9.543, 23.157], [1.125, 8.379, 22.394], [0.544, 6.338, 18.332], [8.901, 8.932, 14.389], [3.419, 7.871, 19.398], [8.492, 4.209, 19.3], [7.974, 7.643, 22.718], [6.329, 0.949, 17.58], [9.122, 2.692, 23.676], [3.326, 3.1, 18.52], [1.448, 2.767, 23.729], [1.55, 6.193, 23.608], [1.103, 0.776, 22.188], [0.153, 10.07, 19.729], [8.23, 7.873, 19.353], [0.986, 9.335, 15.764], [2.869, 5.231, 15.076], [10.211, 9.872, 21.595], [3.853, 7.812, 21.645], [8.938, 3.949, 17.169], [3.213, 3.857, 16.575], [6.137, 0.079, 23.934], [5.561, 6.028, 18.044], [4.295, 7.695, 17.53], [2.218, 0.559, 18.036], [9.402, 6.029, 19.541], [0.637, 9.809, 17.809], [10.37, 2.7, 17.482], [1.178, 3.286, 16.132], [7.886, 4.335, 23.042], [5.061, 4.898, 16.495], [6.416, 0.96, 21.63], [1.688, 6.435, 20.233], [9.755, 8.094, 17.994], [6.647, 2.774, 23.525], [9.278, 6.068, 23.054], [3.803, 0.962, 21.681], [4.004, 6.05, 23.566], [9.932, 10.472, 14.814], [2.679, 1.158, 23.327], [10.007, 0.777, 16.817], [3.517, 7.923, 13.854], [8.416, 3.194, 12.691], [6.686, 4.491, 18.749], [2.521, 5.473, 18.02], [0.434, 6.135, 16.358], [8.049, 8.737, 12.206], [8.321, 1.324, 14.575], [3.949, 1.813, 13.309], [4.385, 10.476, 16.691], [6.684, 2.966, 16.166], [4.656, 10.209, 14.335], [2.25, 7.319, 15.927], [5.137, 5.752, 14.029], [0.451, 4.103, 18.922], [8.728, 6.884, 15.686], [6.128, 2.548, 13.713], [0.882, 4.639, 14.282]]}, "structure_after_r2SCAN": {"cell_angstrom": [10.5, 10.5, 29.0], "elements": "O O O Si O O O Si Si Si O O O O Si O O O O O O O O O O Si Si O O O Si Si O Si O O Si O O O Si Si Si O Si O O Si O O O O O O O O Si O Si O O Si Si O Si O Si Si O Si O O O Hf O O Hf O O Hf O O O Hf O O Hf Hf Hf O O Hf Hf O O O Hf Hf O O O O O O O Hf O Hf Hf Hf O O O O O O O Hf O O Hf O O Hf O Hf O O O Hf Hf O Hf O O O O O O O O Hf Hf O O O O O O Sr O Sr Sr Sr O Y Sr O Sr O Y", "tags": "10011101101011011000001010011010111000100000101001110010001011000011011122122111111212222111221121222212211112121222111122112111111121211222212111111111111111111", "positions_angstrom": [[9.375, 5.593, 13.19], [8.244, 7.063, 5.066], [1.873, 1.411, 6.885], [3.594, 5.459, 10.736], [1.081, 6.883, 13.674], [2.346, 6.086, 9.976], [1.326, 9.439, 7.154], [6.437, 5.408, 10.297], [9.618, 2.566, 9.488], [7.905, 9.722, 8.361], [7.298, 0.765, 12.024], [9.821, 8.393, 6.344], [7.074, 5.483, 11.797], [2.121, 0.651, 11.67], [4.308, 3.884, 6.274], [10.376, 0.644, 12.876], [5.555, 1.755, 10.263], [9.495, 9.501, 8.691], [7.973, 9.884, 5.15], [5.726, 4.216, 5.551], [7.394, 2.097, 5.418], [3.8, 10.243, 7.379], [1.397, 2.878, 12.893], [7.485, 3.846, 7.467], [7.491, 6.032, 9.226], [7.238, 3.66, 5.854], [0.405, 1.994, 6.634], [0.192, 2.168, 10.623], [6.136, 3.96, 9.728], [1.698, 5.361, 7.621], [4.648, 9.003, 13.23], [2.68, 9.256, 8.002], [3.752, 3.86, 10.557], [2.657, 9.721, 11.124], [8.239, 1.817, 9.826], [7.784, 0.582, 7.48], [1.443, 4.853, 6.09], [3.001, 4.612, 5.58], [3.146, 5.952, 12.238], [8.394, 4.509, 5.076], [8.338, 4.94, 8.325], [3.43, 1.327, 7.274], [1.965, 6.646, 8.56], [0.536, 7.417, 8.617], [8.005, 4.797, 13.011], [4.382, 4.26, 7.878], [9.304, 4.163, 9.381], [0.031, 8.687, 7.747], [7.431, 8.528, 7.322], [2.475, 9.702, 9.54], [4.162, 9.52, 11.716], [5.9, 8.021, 13.154], [0.649, 3.451, 5.997], [0.347, 5.81, 5.287], [7.117, 9.983, 9.772], [4.195, 2.248, 6.187], [9.213, 5.822, 5.602], [9.158, 5.789, 7.229], [6.965, 1.057, 10.429], [9.852, 1.128, 5.754], [6.889, 7.121, 17.578], [0.817, 1.652, 12.031], [8.248, 0.815, 5.926], [3.086, 7.684, 7.941], [8.273, 8.459, 5.907], [10.147, 2.132, 8.03], [2.278, 7.289, 12.754], [4.722, 3.139, 9.338], [3.798, 1.894, 8.747], [7.437, 1.977, 13.188], [1.857, 8.399, 11.658], [5.011, 6.205, 10.431], [8.77, 1.058, 21.402], [4.847, 9.895, 22.103], [4.373, 6.28, 19.621], [3.573, 2.752, 23.301], [5.046, 6.216, 21.79], [3.788, 9.724, 19.479], [9.128, 7.95, 20.957], [2.046, 4.31, 19.589], [8.364, 2.2, 18.822], [1.517, 8.05, 17.936], [3.833, 2.294, 15.555], [2.466, 7.778, 23.047], [7.191, 5.03, 14.389], [0.678, 4.428, 21.608], [4.94, 2.682, 21.76], [7.4, 1.016, 22.939], [0.009, 6.425, 21.59], [7.275, 9.681, 19.54], [4.915, 2.072, 19.667], [6.719, 1.059, 19.157], [2.226, 4.431, 22.91], [3.027, 9.733, 23.496], [8.595, 3.862, 21.09], [6.804, 6.994, 20.708], [10.108, 2.626, 21.867], [2.992, 1.289, 19.381], [5.646, 8.164, 22.592], [6.495, 6.003, 23.288], [3.433, 4.336, 21.265], [5.961, 4.401, 21.384], [1.538, 2.418, 20.244], [8.36, 9.537, 22.901], [0.772, 8.373, 22.138], [0.259, 6.338, 18.097], [8.704, 8.972, 14.198], [3.138, 7.861, 19.192], [8.217, 4.225, 19.059], [7.621, 7.637, 22.462], [6.101, 0.902, 17.385], [8.769, 2.685, 23.42], [3.018, 3.082, 18.3], [1.095, 2.761, 23.473], [1.197, 6.187, 23.352], [0.75, 0.77, 21.932], [-0.144, 10.07, 19.492], [7.94, 7.873, 19.122], [0.779, 9.317, 15.571], [2.662, 5.217, 14.901], [9.858, 9.866, 21.339], [3.5, 7.806, 21.389], [8.669, 3.988, 16.929], [2.961, 3.816, 16.368], [5.784, 0.072, 23.678], [5.289, 6.009, 17.849], [4.01, 7.66, 17.304], [2.013, 0.472, 17.812], [9.118, 6.038, 19.326], [0.389, 9.79, 17.595], [10.079, 2.725, 17.25], [0.928, 3.278, 15.93], [7.532, 4.329, 22.786], [4.81, 4.863, 16.322], [6.064, 0.954, 21.374], [1.38, 6.416, 20.008], [9.477, 8.089, 17.761], [6.294, 2.768, 23.269], [8.925, 6.062, 22.798], [3.45, 0.956, 21.425], [3.651, 6.044, 23.31], [9.75, 10.482, 14.655], [2.326, 1.152, 23.071], [9.798, 0.772, 16.639], [3.392, 7.983, 13.79], [8.329, 3.238, 12.593], [6.401, 4.464, 18.547], [2.228, 5.458, 17.789], [0.188, 6.131, 16.13], [7.908, 8.602, 12.047], [8.19, 1.392, 14.492], [3.867, 1.857, 13.142], [4.168, 10.427, 16.493], [6.449, 2.947, 16.017], [4.642, 10.261, 14.18], [2.063, 7.29, 15.78], [4.99, 5.732, 13.966], [0.131, 4.101, 18.698], [8.493, 6.942, 15.502], [6.018, 2.61, 13.547], [0.674, 4.67, 14.112]]}, "run_times": ["melt and quench of 2 cells with the learned potential PET-MAD, 64 runs (161 atoms): 2,506 to 7,075 s each on 4 vCPUs (AMD EPYC, Intel Xeon).", "r²SCAN relaxation, 128 runs (161 atoms): 135 to 1,122 s each on 16 vCPUs (AMD EPYC, Intel Xeon).", "HSE06 single point, 4 runs (161 atoms): 545 to 1,214 s each on 16 vCPUs (AMD EPYC, Intel Xeon)."]}